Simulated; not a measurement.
{"formula": "RbCdAsO4", "space_group": "P2_1/m", "property": "band gap", "method": {"name": "HSE06, without phonons or spin–orbit coupling, but for the values that name the coupling", "program": "dft", "known_error": "In our tests on crystals other than halides to which it gave 4 to 6 eV, HSE06 missed 14 measured band gaps by 0.4 eV on average, nearly always too narrow, and 28 edges of absorption by as much, either way."}, "notes": ["HSE06's band edges were sought on its k-mesh, at points where the ground state's bands lie at or near their edges, and where its own levels pointed to a narrower gap. So a place that symmetry doesn't fix is usually taken from those bands, and is only rough.", "Coordinates of k are in the reciprocal axes of the conventional cell."], "caution": "The crystal's structure or ground state is in some doubt; see the notes after the results.", "values": {"band_gap_eV": 4.33, "gap_type": "indirect", "valence_top_at": "near k = (0, 0.19, 0.49)", "conduction_bottom_at": "Γ", "least_direct_gap_eV": 4.37, "least_direct_gap_at": "Γ", "band_gap_with_spin_orbit_eV": 4.32}, "structure": {"cell": {"a": 5.687, "b": 5.871, "c": 7.439, "beta": 107.14}, "sites": [["Rb", "2e", 0.2072, 0.25, 0.4386], ["Cd", "2e", 0.2973, 0.25, 0.9616], ["As", "2e", 0.7531, 0.25, 0.8453], ["O", "2e", 0.926, 0.25, 0.6958], ["O", "2e", 0.9501, 0.25, 0.0639], ["O", "4f", 0.4483, 0.5262, 0.1859]], "relaxed_in": "r²SCAN", "starting_structure": "a calculated one from the Alexandria database"}, "ground_state": {"method": "r²SCAN", "program": "dft", "energy_above_hull_meV_per_atom": 26, "band_gap_eV": 3.25, "magnetic_order": "none"}, "notes_on_the_results": {"notes": ["The gap with spin–orbit coupling is HSE06's, less the 0.01 eV that the coupling takes from the gap in r²SCAN on this structure.", "The remaining notes are on the crystal's structure and ground state.", "The crystal lies 26 meV per atom above another structure of this formula, one built by analogy with a form of RbNiAsO₄, in space group R-3."]}, "run_times": {"this_property": ["HSE06 single point with band energies (14 atoms, 24 k-points, bands at 5 k-points): 21 s on 16 vCPUs (Intel Xeon).", "r²SCAN+SOC single point with band energies (14 atoms, 40 k-points, with a search for the band edges over many further k-points): 19 s on 16 vCPUs (Intel Xeon).", "Together these used 11 vCPU-minutes.", "Of these, the runs added for a study of the band edges with spin–orbit coupling (methods run: r²SCAN+SOC) used 5.1 vCPU-minutes.", "A calculation may also rest on runs that weren't added for it."]}}